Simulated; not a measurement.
{"subject": "A step of wet etching: the Hf–N bond of HfF₃–NHHf(OH)₃, attacked in water by H₂O₂, keeping its O–O bond, with 3 further water molecules", "context": "The cluster is a free molecule that stands for one site of the oxidised surface of a nitride of Hf, with no lattice to hold it. A metal starts with at most four neighbours here, fewer than it has in many solids, and so may react far more easily than its film. Its levels include its uptake of water, which is taken to be fast, so they aren't like for like with a nonmetal's. It can take up only the case's own few waters, which it shares with any second metal, so it may still have too few. The etchant is met in peroxide baths. Clusters and etchants are crossed systematically, so this needn't be a workable etch, and one step's rate isn't a film's etch rate.", "cluster_smiles": "[OH][Hf]([OH])([OH])[NH:2][Hf:1]([F])([F])[F]", "etchant_smiles": "[OH:3]O", "numbered_atoms": "1 is the centre, 2 leaves it, and 3 or an atom like it attacks. Protons on N, O, S and halogens are free to move, so the names are of the starting forms.", "total_charge": 0, "method": {"search": "A learned potential (OrbMol-v2), with a correction for the solvent that we fitted to DFT, searched at random for the complexes, intermediates and saddles, with protons passing directly or by way of the other molecules. It kept only paths on which the named etchant breaks the named bond, though a water may bind the centre too, and which leave the cluster's other bonds whole. So an attack by another of the molecules, on another bond or on a capping group may be faster. It also left out structures with a further bridge to a metal, which can be much lower. Most of that search ran on a quicker network that we taught to copy the potential, which then refined the lowest. A second search tried more of the waters on each metal, and other ways of sharing them and their protons, at the minima and saddles of the likelier paths, and a third did so again at those that then seemed to decide the barrier. DFT converged those that seemed clearly lower, and ωB97M-V chose among them. B3LYP-D4 binds each of a metal's ligands about 10 kJ/mol more weakly than ωB97M-V. That, and its liking for H₃O⁺, were then allowed for in choosing those forms, the paths and the side wells. All structures are closed shells, so no path by way of radicals, or of the solid's own electrons and holes, was searched.", "structures_and_vibrations": "B3LYP-D4 in PySCF, in a C-PCM continuum of water with SMD's radii (but at least 2 Å for metals), then converged the lowest candidates, followed each saddle downhill to both its ends by relaxations in short steps, and gave the vibrations, by differences of its forces. Its basis is def2-SVP on H to F, and def2-TZVP on heavier atoms without the main groups' f functions, with diffuse functions on N, chalcogens and halogens. Every structure, vibration and energy here is from DFT or beyond. ", "energies": "Final energies are single points by PySCF, in the def2-TZVPD basis with density fitting, in SMD's continuum of water at 25 °C, with SMD18's radii for Br and I and at least 2 Å for each metal. Elements past Kr have def2's scalar-relativistic core potentials, and there is no other relativity, no spin–orbit coupling and no counterpoise correction. The second continuum is C-PCM, with 1.2 times the van der Waals radii (1.32 Å for H, and at least 2.4 Å for metals) and no surface tensions. The values in a vacuum are on the same structures. There most ions with two or more negative charges don't bind their last electrons, which only the basis holds in. CCSD(T) is a composite estimate of its basis limit in a vacuum, with ωB97M-V's solvation energy added: Hartree–Fock in quadruple zeta, MP2's correlation extrapolated from triple and quadruple zeta (both by PySCF), and Psi4's DLPNO-CCSD(T) less its local MP2 in triple zeta, with its normal cut-offs, but for a tight one on pairs and looser ones on triples. The bases are jun-cc-pV(n+d)Z for H, B to F and Al to Cl, cc-pwCVnZ for the d block, and aug-cc-pwCVnZ less its highest diffuse shell for the heavier p block, with core potentials from Cu on. The d block's outer cores and the heavier p block's d shells are correlated, and other cores are frozen. On 14 small reactions of ours, the local approximation was 0.014 eV (0.6% of their mean size) from canonical CCSD(T) on average, and at most 0.04 eV (3%), and bound every complex a little too weakly.", "charges_and_bond_orders": "Charges, Wiberg's bond orders (both in intrinsic atomic orbitals) and frontier levels are ωB97M-V's in SMD. Atoms are numbered by their lines in that point's own structure, and angles are in degrees.", "free_energies": "A free energy adds to each method's energy the zero-point and thermal terms of a rigid rotor and harmonic oscillator, with Grimme's free-rotor entropy for soft modes, at 1 mol/L. Each state is the lowest arrangement that was found for it, with no symmetry number or entropy of conformers, so values are for one bond. Changes of conformer and of hydrogen bonds, the moves of protons away from an intermediate's centre or within the reactants' and products' complexes, and a metal's uptake of water are all taken to be fast.", "barriers_and_rates": "The barrier is the largest rise in free energy along the path, from the separate reactants, their complex, or any intermediate that is reached before that rise's top. B3LYP-D4, with estimated thermal terms, judges which minima off the path are so reached. But where such a minimum seemed deep enough to raise the barrier, and its way in lay within about 30 kJ/mol of that top, ωB97M-V at 25 °C settles it for all methods. Every method's barrier is along the path that is lowest by ωB97M-V, which needn't be its own lowest. Rates are Eyring's, with no tunnelling or recrossing. The continuum is that of pure water at 25 °C at every temperature, which is a rough stand-in for a hot or concentrated bath, and its own entropy is counted in the energy. Bringing molecules together costs a gas's entropy here, so a barrier from the separate reactants probably grows too fast with temperature, by roughly 15 kJ/mol in 100 K, and these rates give no reliable activation energy."}, "known_errors": "These calculations missed their check against measurements, in every method. On 31 measured rates of molecules in water, ωB97M-V's barriers are 13 kJ/mol (17%) off on average, which is over a hundredfold in rate. It orders 49 of 53 clearly different pairs of molecules' rates rightly, but its differences are about as far off as the measured ones are large. Against 19 etch rates of Si, Ge and their compounds, each taken as one site's barrier, it's 27 kJ/mol (30%) off, and orders only 16 of 21 clear pairs rightly, so it doesn't predict selectivities. Its 22 activation energies are 30 kJ/mol (51%) too low on average. No molecule tested an oxidation, fluoride's attack on Si, or any bond of Si or Ge but Si–O, and nothing tested HfO₂, ZrO₂, a low-k film or any III–V compound but AlN. For metals, ωB97M-V's barriers are 15 kJ/mol (29%) too low on average for eight exchanges on dissolved Al and Ga. Against nine etch rates of metals' oxides they are 44 (54%) too low, and order only 8 of 14 clear pairs rightly. In our own tests, three new searches in place of the one, with an earlier and less thorough way of following them up, moved 102 barriers by 4 kJ/mol (6%) on average, 13 of them by over 10, and by at most 26. Converging and vibrating the structures again in a triple-zeta basis on every atom moved 21 smaller cases' barriers by 1.2 kJ/mol (1.4%) on average, and by at most 4. The forces leave out the grid's response. Adding it, on a finer grid, moved 34 structures' free energies by 0.3 kJ/mol on average (0.4% of a typical barrier), and by at most 3.", "separate_reactants": {"about": "The zero of every level is the cluster alone at 1 mol/L, and the etchant together with its waters at 1 mol/L, each in the continuum. Its metal has taken up no more water there, so the other levels include any that it then binds.", "cluster": {"centre": "Hf6", "centre's_charge": 1.99, "centre's_neighbours": [{"atoms": "Hf6–N5", "group": "NH(Hf), which leaves", "length_ang": 2.016, "bond_order": 1.01, "charge": -1.08, "hydrogen_bonds_accepted": 0}, {"atoms": "Hf6–F7", "group": "F", "length_ang": 1.961, "bond_order": 0.72, "charge": -0.56, "hydrogen_bonds_accepted": 0, "angle_from_the_leaving_atom": 107}, {"atoms": "Hf6–F8", "group": "F", "length_ang": 1.953, "bond_order": 0.76, "charge": -0.55, "hydrogen_bonds_accepted": 0, "angle_from_the_leaving_atom": 108}, {"atoms": "Hf6–F9", "group": "F", "length_ang": 1.96, "bond_order": 0.73, "charge": -0.56, "hydrogen_bonds_accepted": 0, "angle_from_the_leaving_atom": 108}], "highest_filled_eV": -9.815, "lowest_empty_eV": 0.48, "imaginary_modes_counted_as_real_per_cm": ["20i"]}, "etchant_with_its_waters": {"molecules": "H₂O₂ + 3 H₂O", "highest_filled_eV": -10.452}}, "mechanism": "binding first: the metal takes a new group, beside its waters or in place of one, and the bond breaks afterwards", "lowest_path_found": [{"point": "the reactants' complex", "molecules": "Hf₂H₁₀NO₆F₃ + H₂O₂", "free_energy_at_25_C_kJ_per_mol": {"ωB97M-V": -180.7, "PBE0-D3(BJ)": -160.6, "r²SCAN-D4": -178.1, "LC-ωPBE-D3(BJ)": -181.5, "ωB97M-V in C-PCM": -212.5}, "energy_without_thermal_terms_by_ωB97M-V_kJ_per_mol": -267.7, "centre": "Hf6", "centre's_charge": 1.85, "centre's_neighbours": [{"atoms": "Hf6–N5", "group": "NH₂(Hf), which leaves", "length_ang": 2.322, "bond_order": 0.41, "charge": -0.99, "hydrogen_bonds_accepted": 0}, {"atoms": "Hf6–F7", "group": "F", "length_ang": 2.043, "bond_order": 0.57, "charge": -0.58, "hydrogen_bonds_accepted": 1, "angle_from_the_leaving_atom": 86}, {"atoms": "Hf6–F8", "group": "F", "length_ang": 1.994, "bond_order": 0.69, "charge": -0.57, "hydrogen_bonds_accepted": 0, "angle_from_the_leaving_atom": 176}, {"atoms": "Hf6–F9", "group": "F", "length_ang": 1.984, "bond_order": 0.7, "charge": -0.57, "hydrogen_bonds_accepted": 0, "angle_from_the_leaving_atom": 89}, {"atoms": "Hf6–O12", "group": "OH₂", "length_ang": 2.254, "bond_order": 0.37, "charge": -0.72, "hydrogen_bonds_accepted": 0, "angle_from_the_leaving_atom": 87}, {"atoms": "Hf6–O14", "group": "OH", "length_ang": 2.052, "bond_order": 0.69, "charge": -0.85, "hydrogen_bonds_accepted": 1, "angle_from_the_leaving_atom": 85}]}, {"point": "saddle 1", "what": "Between the two ends of its descents, Hf6–O10 forms.", "unstable_mode_per_cm": "74i", "that_mode_mostly_changes": ["Hf6–O10"], "free_energy_at_25_C_kJ_per_mol": {"ωB97M-V": -159.9, "PBE0-D3(BJ)": -133.6, "r²SCAN-D4": -156.2, "LC-ωPBE-D3(BJ)": -156.7, "ωB97M-V in C-PCM": -188.0}, "energy_without_thermal_terms_by_ωB97M-V_kJ_per_mol": -243.2, "centre": "Hf6", "centre's_charge": 1.92, "centre's_neighbours": [{"atoms": "Hf6–N5", "group": "NH₂(Hf), which leaves", "length_ang": 2.217, "bond_order": 0.54, "charge": -0.99, "hydrogen_bonds_accepted": 0}, {"atoms": "Hf6–F7", "group": "F", "length_ang": 1.987, "bond_order": 0.7, "charge": -0.57, "hydrogen_bonds_accepted": 0, "angle_from_the_leaving_atom": 138}, {"atoms": "Hf6–F8", "group": "F", "length_ang": 2.011, "bond_order": 0.62, "charge": -0.57, "hydrogen_bonds_accepted": 1, "angle_from_the_leaving_atom": 87}, {"atoms": "Hf6–F9", "group": "F", "length_ang": 2.028, "bond_order": 0.59, "charge": -0.57, "hydrogen_bonds_accepted": 1, "angle_from_the_leaving_atom": 80}, {"atoms": "Hf6–O10", "group": "OH(O)", "length_ang": 3.095, "bond_order": 0.08, "charge": -0.43, "hydrogen_bonds_accepted": 0, "angle_from_the_leaving_atom": 70}, {"atoms": "Hf6–O13", "group": "OH", "length_ang": 2.0, "bond_order": 0.81, "charge": -0.83, "hydrogen_bonds_accepted": 1, "angle_from_the_leaving_atom": 111}]}, {"point": "intermediate 1", "what": "an intermediate with the bond whole, and a new group other than water on the metal", "molecules": "Hf₂H₁₂NO₈F₃", "free_energy_at_25_C_kJ_per_mol": {"ωB97M-V": -193.0, "PBE0-D3(BJ)": -164.5, "r²SCAN-D4": -190.0, "LC-ωPBE-D3(BJ)": -192.9, "ωB97M-V in C-PCM": -240.9}, "energy_without_thermal_terms_by_ωB97M-V_kJ_per_mol": -269.4, "centre": "Hf6", "centre's_charge": 1.84, "centre's_neighbours": [{"atoms": "Hf6–N5", "group": "NH₂(Hf), which leaves", "length_ang": 2.289, "bond_order": 0.44, "charge": -0.98, "hydrogen_bonds_accepted": 0}, {"atoms": "Hf6–F7", "group": "F", "length_ang": 2.002, "bond_order": 0.68, "charge": -0.58, "hydrogen_bonds_accepted": 0, "angle_from_the_leaving_atom": 177}, {"atoms": "Hf6–F8", "group": "F", "length_ang": 2.034, "bond_order": 0.58, "charge": -0.59, "hydrogen_bonds_accepted": 1, "angle_from_the_leaving_atom": 85}, {"atoms": "Hf6–F9", "group": "F", "length_ang": 1.98, "bond_order": 0.7, "charge": -0.57, "hydrogen_bonds_accepted": 0, "angle_from_the_leaving_atom": 90}, {"atoms": "Hf6–O10", "group": "OH(O)", "length_ang": 2.31, "bond_order": 0.32, "charge": -0.4, "hydrogen_bonds_accepted": 0, "angle_from_the_leaving_atom": 92}, {"atoms": "Hf6–O13", "group": "OH", "length_ang": 2.05, "bond_order": 0.7, "charge": -0.85, "hydrogen_bonds_accepted": 1, "angle_from_the_leaving_atom": 85}]}, {"point": "saddle 2", "what": "Between the two ends of its descents, H22 moves from O10 to O12.", "unstable_mode_per_cm": "246i", "that_mode_mostly_changes": ["O12–H22", "O10–H22"], "free_energy_at_25_C_kJ_per_mol": {"ωB97M-V": -191.1, "PBE0-D3(BJ)": -162.6, "r²SCAN-D4": -188.8, "LC-ωPBE-D3(BJ)": -192.6, "ωB97M-V in C-PCM": -238.0}, "energy_without_thermal_terms_by_ωB97M-V_kJ_per_mol": -264.8, "centre": "Hf6", "centre's_charge": 1.85, "centre's_neighbours": [{"atoms": "Hf6–N5", "group": "NH₂(Hf), which leaves", "length_ang": 2.304, "bond_order": 0.43, "charge": -0.98, "hydrogen_bonds_accepted": 0}, {"atoms": "Hf6–F7", "group": "F", "length_ang": 1.984, "bond_order": 0.7, "charge": -0.57, "hydrogen_bonds_accepted": 0, "angle_from_the_leaving_atom": 88}, {"atoms": "Hf6–F8", "group": "F", "length_ang": 1.999, "bond_order": 0.66, "charge": -0.59, "hydrogen_bonds_accepted": 0, "angle_from_the_leaving_atom": 84}, {"atoms": "Hf6–F9", "group": "F", "length_ang": 2.004, "bond_order": 0.67, "charge": -0.58, "hydrogen_bonds_accepted": 0, "angle_from_the_leaving_atom": 178}, {"atoms": "Hf6–O10", "group": "OH(O)", "length_ang": 2.276, "bond_order": 0.36, "charge": -0.43, "hydrogen_bonds_accepted": 0, "angle_from_the_leaving_atom": 95}, {"atoms": "Hf6–O13", "group": "OH", "length_ang": 2.089, "bond_order": 0.6, "charge": -0.85, "hydrogen_bonds_accepted": 2, "angle_from_the_leaving_atom": 84}], "other_changing_bonds": [{"atoms": "O10–H22", "length_ang": 1.147, "bond_order": 0.47}, {"atoms": "O12–H22", "length_ang": 1.271, "bond_order": 0.35}]}, {"point": "intermediate 2", "what": "an intermediate with the bond whole, and a new group other than water on the metal", "molecules": "Hf₂H₁₂NO₈F₃", "free_energy_at_25_C_kJ_per_mol": {"ωB97M-V": -214.0, "PBE0-D3(BJ)": -179.6, "r²SCAN-D4": -211.2, "LC-ωPBE-D3(BJ)": -208.6, "ωB97M-V in C-PCM": -262.5}, "energy_without_thermal_terms_by_ωB97M-V_kJ_per_mol": -291.1, "centre": "Hf6", "centre's_charge": 1.79, "centre's_neighbours": [{"atoms": "Hf6–N5", "group": "NH₂(Hf), which leaves", "length_ang": 2.289, "bond_order": 0.45, "charge": -1.0, "hydrogen_bonds_accepted": 0}, {"atoms": "Hf6–F7", "group": "F", "length_ang": 2.009, "bond_order": 0.66, "charge": -0.59, "hydrogen_bonds_accepted": 0, "angle_from_the_leaving_atom": 171}, {"atoms": "Hf6–F8", "group": "F", "length_ang": 2.071, "bond_order": 0.5, "charge": -0.6, "hydrogen_bonds_accepted": 1, "angle_from_the_leaving_atom": 83}, {"atoms": "Hf6–F9", "group": "F", "length_ang": 2.011, "bond_order": 0.63, "charge": -0.61, "hydrogen_bonds_accepted": 0, "angle_from_the_leaving_atom": 90}, {"atoms": "Hf6–O10", "group": "O(O)", "length_ang": 2.07, "bond_order": 0.62, "charge": -0.52, "hydrogen_bonds_accepted": 0, "angle_from_the_leaving_atom": 91}, {"atoms": "Hf6–O11", "group": "OH(O)", "length_ang": 2.233, "bond_order": 0.34, "charge": -0.41, "hydrogen_bonds_accepted": 0, "angle_from_the_leaving_atom": 94}, {"atoms": "Hf6–O12", "group": "OH₂", "length_ang": 2.306, "bond_order": 0.33, "charge": -0.69, "hydrogen_bonds_accepted": 0, "angle_from_the_leaving_atom": 85}]}, {"point": "saddle 3", "what": "Between the two ends of its descents, Hf6–O11 goes from 2.27 to 2.18 Å and Hf6–N5 breaks.", "unstable_mode_per_cm": "91i", "that_mode_mostly_changes": ["N5–Hf6"], "free_energy_at_25_C_kJ_per_mol": {"ωB97M-V": -141.0, "PBE0-D3(BJ)": -116.7, "r²SCAN-D4": -147.1, "LC-ωPBE-D3(BJ)": -134.8, "ωB97M-V in C-PCM": -183.6}, "energy_without_thermal_terms_by_ωB97M-V_kJ_per_mol": -212.5, "centre": "Hf6", "centre's_charge": 1.89, "centre's_neighbours": [{"atoms": "Hf6–N5", "group": "NH₂(Hf), which leaves", "length_ang": 3.378, "bond_order": 0.07, "charge": -0.97, "hydrogen_bonds_accepted": 0}, {"atoms": "Hf6–F7", "group": "F", "length_ang": 2.001, "bond_order": 0.67, "charge": -0.59, "hydrogen_bonds_accepted": 0, "angle_from_the_leaving_atom": 109}, {"atoms": "Hf6–F8", "group": "F", "length_ang": 1.972, "bond_order": 0.71, "charge": -0.57, "hydrogen_bonds_accepted": 0, "angle_from_the_leaving_atom": 163}, {"atoms": "Hf6–F9", "group": "F", "length_ang": 1.994, "bond_order": 0.65, "charge": -0.59, "hydrogen_bonds_accepted": 1, "angle_from_the_leaving_atom": 60}, {"atoms": "Hf6–O10", "group": "O(O)", "length_ang": 2.063, "bond_order": 0.62, "charge": -0.54, "hydrogen_bonds_accepted": 0, "angle_from_the_leaving_atom": 73}, {"atoms": "Hf6–O11", "group": "OH(O)", "length_ang": 2.208, "bond_order": 0.36, "charge": -0.43, "hydrogen_bonds_accepted": 0, "angle_from_the_leaving_atom": 80}, {"atoms": "Hf6–O14", "group": "OH₂", "length_ang": 2.263, "bond_order": 0.36, "charge": -0.73, "hydrogen_bonds_accepted": 0, "angle_from_the_leaving_atom": 81}]}, {"point": "the products' complex", "molecules": "HfH₁₀NO₅⁺ + HfH₂O₃F₃⁻", "free_energy_at_25_C_kJ_per_mol": {"ωB97M-V": -255.9, "PBE0-D3(BJ)": -234.0, "r²SCAN-D4": -262.9, "LC-ωPBE-D3(BJ)": -257.8, "ωB97M-V in C-PCM": -306.6}, "energy_without_thermal_terms_by_ωB97M-V_kJ_per_mol": -330.4, "centre": "Hf6", "centre's_charge": 1.88, "centre's_neighbours": [{"atoms": "Hf6–N5", "group": "NH₃(Hf), which leaves", "length_ang": 6.53, "bond_order": 0, "charge": -0.8, "hydrogen_bonds_accepted": 0}, {"atoms": "Hf6–F7", "group": "F", "length_ang": 1.99, "bond_order": 0.68, "charge": -0.58, "hydrogen_bonds_accepted": 0}, {"atoms": "Hf6–F8", "group": "F", "length_ang": 2.01, "bond_order": 0.63, "charge": -0.61, "hydrogen_bonds_accepted": 0}, {"atoms": "Hf6–F9", "group": "F", "length_ang": 2.004, "bond_order": 0.64, "charge": -0.61, "hydrogen_bonds_accepted": 0}, {"atoms": "Hf6–O10", "group": "O(O)", "length_ang": 2.087, "bond_order": 0.54, "charge": -0.53, "hydrogen_bonds_accepted": 1}, {"atoms": "Hf6–O11", "group": "O(O)", "length_ang": 2.076, "bond_order": 0.56, "charge": -0.52, "hydrogen_bonds_accepted": 1}, {"atoms": "Hf6–O12", "group": "OH₂", "length_ang": 2.231, "bond_order": 0.39, "charge": -0.73, "hydrogen_bonds_accepted": 0}]}], "barrier": {"at_25_C_kJ_per_mol": {"ωB97M-V": 73.0, "PBE0-D3(BJ)": 62.9, "r²SCAN-D4": 64.1, "LC-ωPBE-D3(BJ)": 73.7, "ωB97M-V in C-PCM": 79.0}, "range_over_the_methods_kJ_per_mol": 16.1, "that_range_as_percent_of_ωB97M-V's_barrier": 22, "by_ωB97M-V_it_runs": "from intermediate 2 to saddle 3", "its_parts_by_ωB97M-V_kJ_per_mol": {"energy_in_a_vacuum": 133.9, "the_continuum": -55.3, "zero_point_energy": -6.1, "thermal_enthalpy": -1.3, "minus_T_times_entropy": 1.9}, "the_same_rise_by_the_structures'_B3LYP-D4_kJ_per_mol": 57.7}, "rates": [{"celsius": 25, "barrier_by_ωB97M-V_kJ_per_mol": 73.0, "log10_of_the_rate_per_second_with_1_mol_per_L_of_etchant": {"ωB97M-V": 0.0, "PBE0-D3(BJ)": 1.8, "r²SCAN-D4": 1.6, "LC-ωPBE-D3(BJ)": -0.1, "ωB97M-V in C-PCM": -1.0}}, {"celsius": 80, "barrier_by_ωB97M-V_kJ_per_mol": 73.5, "log10_of_the_rate_per_second_with_1_mol_per_L_of_etchant": {"ωB97M-V": 2.0, "PBE0-D3(BJ)": 3.5, "r²SCAN-D4": 3.3, "LC-ωPBE-D3(BJ)": 1.9, "ωB97M-V in C-PCM": 1.1}}], "net_reaction": {"about": "That bond's reaction with the neutral reagent, between separate molecules in the continuum with no explicit water, each at 1 mol/L but for water, which is pure. Against eight measured equilibria, ωB97M-V's net reactions are 28 kJ/mol (109%) too favourable for the four in which HF replaces a borate's OH, and 6 (47%) off on average for the rest.", "smiles": "OO + [OH][Hf]([OH])([OH])[NH][Hf]([F])([F])[F] >> O[O][Hf]([F])([F])[F] + [NH2][Hf]([OH])([OH])[OH]", "free_energy_at_25_C_kJ_per_mol": {"ωB97M-V": -57.0, "PBE0-D3(BJ)": -50.4, "r²SCAN-D4": -61.7, "LC-ωPBE-D3(BJ)": -54.0, "CCSD(T)": -59.7, "ωB97M-V in C-PCM": -59.2}, "energy_without_thermal_terms_by_ωB97M-V_kJ_per_mol": -50.7}, "other_saddles_or_held_points": {"about": "These are the structures' own B3LYP-D4 energies, with no thermal terms, above the reactants' complex. None is on the paths above.", "list": [{"between": ["the products' complex", "intermediate 1"], "is_a_saddle": true, "energy_kJ_per_mol": 78.7, "changing_bonds_ang": ["N–Hf 3.28"]}]}, "starts_in_the_search": 8138, "series": ["MF₃–NHM(OH)₃, in which what changes is the element M", "HfF₃–NHHf(OH)₃ with each etchant"], "structures_ang": {"the separate cluster": ["O 0.886 1.630 2.138", "Hf 0.074 0.050 1.242", "O 1.370 -1.406 0.851", "O -1.436 -0.748 2.262", "N -0.527 0.659 -0.649", "Hf -0.089 -0.251 -2.394", "F 1.864 -0.244 -2.573", "F -0.951 0.763 -3.823", "F -0.723 -2.101 -2.276", "H 0.662 1.990 3.008", "H 2.325 -1.301 0.741", "H -2.381 -0.569 2.154", "H -1.074 1.528 -0.682"], "the reactants' complex": ["O -0.068 2.049 -1.057", "Hf 1.348 1.150 0.060", "O 2.164 0.110 -1.473", "O 2.958 1.964 0.876", "N 0.584 -0.703 0.980", "Hf -1.673 -1.206 0.772", "F -1.072 -2.768 -0.400", "F -3.604 -1.588 0.450", "F -1.540 -2.281 2.433", "O 0.340 -1.234 -2.834", "O 0.595 -2.609 -2.482", "O -1.590 -0.163 -1.224", "O 0.167 2.032 1.792", "O -1.992 0.628 1.634", "H -0.446 2.918 -0.860", "H 3.035 -0.313 -1.481", "H 3.080 2.832 1.283", "H 0.767 -0.682 1.990", "H 1.078 -0.739 -2.356", "H 1.106 -1.511 0.627", "H -1.230 0.765 -1.192", "H -1.013 -0.611 -1.897", "H 0.557 2.000 2.680", "H -0.740 1.575 1.841", "H -2.814 1.129 1.539", "H 0.003 -2.743 -1.701"], "saddle 1": ["O 3.200 0.343 -0.301", "Hf 1.311 0.469 -0.934", "O 1.073 -1.688 -1.649", "O -0.886 0.603 -1.674", "N 0.614 -0.680 0.939", "Hf -1.476 -1.354 1.246", "F -2.430 -2.912 2.027", "F -1.320 -0.668 3.129", "F -0.889 -2.664 -0.187", "O -1.287 1.719 1.565", "O -0.745 1.938 2.885", "O 0.776 2.224 -0.037", "O -2.722 -0.339 0.055", "O 1.717 0.898 -2.845", "H 4.002 0.457 -0.829", "H 0.988 -1.820 -2.607", "H -1.050 0.231 -2.554", "H 0.893 -0.067 1.713", "H 0.335 -2.188 -1.219", "H -0.818 1.029 3.254", "H 1.438 2.727 0.460", "H -0.509 1.950 0.971", "H -1.643 0.308 -1.097", "H -3.251 0.402 0.389", "H 1.448 0.579 -3.715", "H 1.230 -1.498 1.016"], "intermediate 1": ["O 2.732 0.602 0.162", "Hf 1.116 0.319 -0.974", "O 1.320 2.108 -2.412", "O -0.911 -0.140 -1.937", "N 0.501 -1.458 0.230", "Hf -1.261 -1.492 1.690", "F -2.757 -1.445 3.021", "F 0.151 -1.254 3.134", "F -1.281 -3.470 1.602", "O -1.180 0.802 1.952", "O -0.458 1.320 3.086", "O -0.055 1.770 -0.021", "O -2.374 -0.950 0.056", "O 1.970 -0.617 -2.520", "H 2.773 0.994 1.045", "H 1.256 3.019 -2.080", "H -0.905 -0.822 -2.626", "H 1.323 -1.801 0.739", "H 2.020 2.101 -3.085", "H 0.038 0.520 3.376", "H -0.661 2.344 -0.510", "H -0.711 1.267 1.108", "H -1.579 -0.441 -1.236", "H -3.241 -0.524 0.131", "H 1.887 -0.556 -3.479", "H 0.286 -2.196 -0.452"], "saddle 2": ["O 3.038 0.388 0.072", "Hf 1.289 0.277 -0.890", "O 1.223 2.154 -2.192", "O -0.879 0.124 -1.568", "N 0.605 -1.541 0.182", "Hf -1.014 -1.538 1.821", "F -1.023 -3.520 1.730", "F 0.522 -1.135 3.035", "F -2.398 -1.593 3.269", "O -1.192 0.728 1.919", "O -2.449 1.265 1.456", "O 0.461 1.714 0.461", "O -2.310 -1.077 0.249", "O 2.007 -0.551 -2.536", "H 3.150 0.741 0.965", "H 1.136 3.035 -1.793", "H -1.525 -0.332 -0.936", "H 1.437 -1.986 0.582", "H 1.793 2.244 -2.974", "H -2.740 0.536 0.848", "H 1.058 2.309 0.936", "H -0.406 1.238 1.259", "H -1.305 0.941 -1.870", "H -3.001 -1.694 -0.032", "H 2.258 -0.528 -3.466", "H 0.266 -2.200 -0.529"], "intermediate 2": ["O -1.278 3.279 0.593", "Hf -0.757 1.555 -0.301", "O -1.692 1.694 -2.058", "O 0.181 1.104 1.741", "N -0.478 -0.687 -0.322", "Hf 1.534 -1.776 -0.400", "F 3.261 -2.768 -0.142", "F 1.762 -0.924 1.473", "F 0.726 -3.161 -1.614", "O 2.048 -0.805 -2.155", "O 2.650 0.027 -1.097", "O 0.556 -3.293 1.035", "O -2.746 0.857 0.686", "O 1.098 2.026 -1.035", "H -1.531 3.451 1.509", "H 0.542 1.845 2.251", "H 0.849 0.367 1.765", "H -1.008 -1.019 -1.135", "H -2.630 1.775 -2.277", "H 1.209 2.608 -1.800", "H 0.407 -4.206 0.738", "H 0.838 -3.340 1.963", "H -3.429 1.538 0.805", "H -3.208 0.059 0.380", "H 2.061 0.882 -1.087", "H -0.966 -1.089 0.485"], "saddle 3": ["O -1.503 1.064 -2.588", "Hf -0.274 0.214 -1.233", "O 1.390 -0.733 -0.454", "O 1.318 0.889 -2.775", "N -0.091 1.790 0.098", "Hf -0.003 0.437 3.192", "F -0.281 1.879 4.552", "F 0.243 -0.819 4.693", "F 1.539 1.525 2.551", "O -1.990 0.694 2.700", "O -1.685 -0.703 2.328", "O -0.348 -1.689 -2.671", "O -1.723 -0.796 -0.157", "O 1.199 -1.121 2.075", "H -1.378 1.416 -3.478", "H 2.238 -0.953 -0.861", "H 2.165 0.418 -2.831", "H -0.742 2.573 0.172", "H 1.036 1.057 -3.689", "H 0.735 2.005 0.655", "H 0.426 -2.275 -2.683", "H -0.586 -1.542 -3.601", "H -2.176 -1.577 -0.507", "H 0.894 -2.036 2.180", "H 1.319 -0.979 1.065", "H -1.724 -0.739 1.268"], "the products' complex": ["O -2.862 -1.162 0.873", "Hf -0.915 -0.840 1.200", "O -0.858 1.225 1.235", "O -0.812 -1.188 3.115", "N -0.508 -3.143 0.804", "Hf 1.617 2.391 -1.938", "F 3.215 2.652 -3.094", "F 0.419 2.958 -3.448", "F 2.340 3.620 -0.530", "O 1.349 0.332 -2.158", "O 2.219 0.650 -0.979", "O -0.303 2.605 -0.820", "O 1.320 -0.840 0.908", "O -0.710 -0.728 -1.031", "H -3.354 -1.126 0.042", "H -0.682 1.707 2.056", "H -0.649 -1.453 4.025", "H 0.394 -3.452 1.176", "H -1.221 -3.738 1.234", "H -0.503 -3.371 -0.195", "H -0.514 2.058 0.031", "H -1.119 2.641 -1.341", "H 1.853 -0.725 1.710", "H -1.505 -0.549 -1.554", "H 0.082 -0.302 -1.515", "H 1.707 -0.223 0.193"]}, "run_times": ["search by a learned potential (OrbMol-v2) plus a model of solvation (26 atoms): 604 s on 32 vCPUs (Intel Xeon).", "convergence of saddles, with the descents to their ends, by B3LYP-D4 in C-PCM water, in PySCF, 8 runs (26 atoms): 751 to 1,790 s each on 16 vCPUs (AMD EPYC, Intel Xeon).", "relaxation of the lowest candidates by B3LYP-D4 in C-PCM water, in PySCF, 6 runs (26 atoms): 343 to 1,183 s each on 16 vCPUs (AMD EPYC).", "search by a learned potential (OrbMol-v2) plus a model of solvation, 7 runs (10 to 26 atoms): 53 to 1,549 s each on 16 vCPUs (AMD EPYC).", "vibrations by B3LYP-D4 in C-PCM water, in PySCF, 9 runs (26 atoms): 731 to 1,264 s each on 32 vCPUs (AMD EPYC, Intel Xeon).", "def2-TZVPD single points in PySCF, in four functionals in SMD water, and in ωB97M-V also in C-PCM and a vacuum, 15 runs (26 atoms): 790 to 1,239 s each on 8 vCPUs (AMD EPYC, Intel Xeon).", "relaxation of the lowest candidates by B3LYP-D4 in C-PCM water, in PySCF (13 atoms): 406 s on 8 vCPUs (AMD EPYC).", "vibrations by B3LYP-D4 in C-PCM water, in PySCF (13 atoms): 249 s on 16 vCPUs (AMD EPYC).", "relaxation of the lowest candidates by B3LYP-D4 in C-PCM water, in PySCF, 5 runs (4 to 13 atoms): 19 to 279 s each on 4 vCPUs (AMD EPYC).", "vibrations by B3LYP-D4 in C-PCM water, in PySCF, 5 runs (4 to 13 atoms): 13 to 259 s each on 4 vCPUs (AMD EPYC, Intel Xeon).", "search by a learned potential (OrbMol-v2) plus a model of solvation, 3 runs (4 to 10 atoms): 51 to 248 s each on 4 vCPUs (AMD EPYC).", "def2-TZVPD single points in PySCF, in four functionals in SMD water, and in ωB97M-V also in C-PCM and a vacuum, 6 runs (4 to 13 atoms): 22 to 465 s each on 4 vCPUs (AMD EPYC, Intel Xeon)."]}